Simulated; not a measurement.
{"formula": "TbMoB4", "space_group": "Pbam", "property": "relaxed structure and formation energy", "method": {"name": "r²SCAN", "program": "our DFT code", "known_error": "On compounds of trivalent lanthanides with 4f in the core in our tests, it missed measured volumes by 1.5% and five formation enthalpies by 0.1 eV per atom on average. Its competing phases and elements may have used one too. Put on one zero, their energies agreed within 0.13 meV per atom in nine of ten, but about one magnetic run in fifty ended in another state."}, "notes": ["A learned potential took the relaxation's first steps, and DFT finished it. No distortion of lower symmetry was looked for, except any that an order of spins or orbitals brings, so the crystal may be unstable against one.", "The hull is built from a list of measured and predicted phases of these elements, in the same method. Most of those were relaxed by a learned potential and then loosely by DFT, which in a few left the potential's cell as it was.", "A label such as B1 counts that element's sites, in the structure's order.", "Our list of phases has no other structure of this formula, so none was compared.", "Tb is calculated as trivalent, with its 4f electrons held in the core, so their moment and levels are left out. Its PAW file is pslibrary's, regenerated with an added f projector that was set by agreement with VASP.", "Holding 4f in the core leaves false steps in formation energy from one lanthanide to the next. The energy above the hull mostly cancels these steps. A frozen 4f shell overstates the lanthanides' contraction. In our r²SCAN tests against measured cells, insulators' volumes were typically 2% too large with Pr or Nd and 1 to 2% too small with Dy to Tm, against 0.5% too large with Y, La or Lu.", "In an intermetallic compound, boride, carbide or silicide of a transition metal, the gap in r²SCAN can be too wide as well as too narrow."], "caution": "Some of these results are doubtful; see the notes after them.", "values": {"formation_energy_eV_per_atom": -0.682, "energy_above_hull_meV_per_atom": 0, "band_gap_eV": 0.27, "gap_is_direct": false, "least_direct_gap_eV": 0.41, "density_g_per_cm3": 7.76, "volume_Å3_per_atom": 10.63, "magnetic_order_without_4f_moments": "none", "dimensions_of_bonding": 3, "is_polar": false, "nearest_neighbours_Å": {"B–B": 1.76, "Mo–B": 2.37, "Tb–B": 2.68}, "neighbours": {"Tb": "14 B at 2.68 to 2.82 Å, 4 Mo (1 at 3.08, 1 at 3.10 and 2 at 3.12 Å) and 2 Tb at 3.63 Å", "Mo": "10 B (6 at 2.37, 2 at 2.39 and 2 at 2.41 Å), 1 Mo at 2.48 Å and 4 Tb (1 at 3.08, 1 at 3.10 and 2 at 3.12 Å)", "B1": "3 B (1 at 1.78, 1 at 1.82 and 1 at 1.87 Å), 2 Mo at 2.41 Å and 4 Tb (2 at 2.74 and 2 at 2.82 Å)", "B2": "3 B (1 at 1.76 and 2 at 1.78 Å), 4 Mo at 2.37 Å and 2 Tb at 2.68 Å", "B3": "3 B (2 at 1.78 and 1 at 1.86 Å), 2 Mo at 2.39 Å and 4 Tb (2 at 2.77 and 2 at 2.79 Å)", "B4": "3 B (1 at 1.82, 1 at 1.86 and 1 at 1.87 Å), 2 Mo at 2.37 Å and 4 Tb (2 at 2.78 and 2 at 2.81 Å)"}, "lowest_mixture_of_other_formulas": [{"formula": "TbB4", "space_group": "P4/mbm", "share_of_atoms": 0.417, "formation_energy_eV_per_atom": -0.677, "structure_is_from": "the Materials Project"}, {"formula": "TbMoB3", "space_group": "P2_1/m", "share_of_atoms": 0.417, "formation_energy_eV_per_atom": -0.652, "structure_is_by_analogy": true}, {"formula": "MoB", "space_group": "I4_1/amd", "share_of_atoms": 0.167, "formation_energy_eV_per_atom": -0.525, "structure_is_from": "the Materials Project"}], "energy_above_that_mixture_meV_per_atom": -41}, "structure": {"cell": {"a": 6.028, "b": 11.65, "c": 3.631}, "sites": [["Tb", "4g", 0.1269, 0.1496, 0], ["Mo", "4g", 0.1283, 0.4171, 0], ["B", "4h", 0.0243, 0.693, 0.5], ["B", "4h", 0.1137, 0.5472, 0.5], ["B", "4h", 0.1342, 0.9681, 0.5], ["B", "4h", 0.2146, 0.8142, 0.5]], "relaxed_in": "r²SCAN", "before_relaxation": {"source": "a calculated one from the Materials Project", "space_group": "Pbam", "cell": {"a": 6.032, "b": 11.655, "c": 3.632}, "sites": [["Tb", "4g", 0.1271, 0.1497, 0], ["Mo", "4g", 0.1286, 0.417, 0], ["B", "4h", 0.024, 0.693, 0.5], ["B", "4h", 0.1136, 0.5472, 0.5], ["B", "4h", 0.1341, 0.968, 0.5], ["B", "4h", 0.2144, 0.8142, 0.5]]}}, "notes_on_the_results": {"notes": ["With a gap as narrow as this crystal's, r²SCAN can put the wrong valley lowest, as it does in Ge.", "The formation energy is relative to hcp Tb (taken without spin, though weak 5d moments would lower it by about 20 meV per atom), bcc Mo and α-rhombohedral B.", "The relaxed crystal is itself among the listed phases, one from the Materials Project, and the Materials Project or the COD lists a sample in its space group.", "No moments survive from a start with parallel spins.", "The band gap is indirect, from a point near k = (0.27, 0, 0) to a point near k = (0.38, 0, 0.11). At their nearest, the two edges' k-points lie 0.22 Å⁻¹ apart. The least direct gap lies at a point near k = (0.29, 0, 0). Here k is in the reciprocal axes of the conventional cell."]}, "run_times": {"relaxation_and_ground_state": ["The learned potential PET-OMat, first guess at the structure, which DFT may not use (24 atoms): 10 s on 4 vCPUs (Intel Xeon).", "Our DFT code, r²SCAN single point (24 atoms, 32 k-points, spin-polarised): 16 s on 4 vCPUs (AMD EPYC).", "Our DFT code, r²SCAN single point, 2 runs (24 atoms): 8 s (162 k-points) and 9 s (192 k-points) on 16 vCPUs (AMD EPYC).", "Our DFT code, r²SCAN relaxation (24 atoms, 72 k-points, 6 steps): 11 s on 16 vCPUs (AMD EPYC).", "Our DFT code, r²SCAN single point with band energies, 3 runs (24 atoms, 135 k-points): from 8 s (bands at 28 k-points) to 13 s (bands at 128 k-points) on 16 vCPUs (AMD EPYC), summing to 29 s.", "Together these used 17 vCPU-minutes."]}}